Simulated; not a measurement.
{"material": "amorphous In₇₅Si₂₅ oxide", "family": "amorphous oxide semiconductors", "design": {"base": "In", "second": "Si", "second_percent": 25, "third": null, "third_percent": 0, "fourth": null, "fourth_percent": 0}, "nominal_atomic_percent": {"In": 28.57, "O": 61.9, "Si": 9.52}, "method": "One cell of this glass, which learned potentials quenched from the melt and DFT then relaxed. One cell's values scatter about the glass's. Springs kept the hot anions from pairing. So fast a quench leaves more disorder than a real glass has, and the composition may really crystallise or unmix. VASP then calculated the cells in r²SCAN+rVV10 at one k-point, without spin. A cell counts as relaxed if no force is over 0.15 eV/Å. A learned potential proposes how the ions follow a strain or a field, and directions in which it slides are pinned. That can leave one cell's modulus a fifth too high. The moduli are Voigt's averages, an upper bound. Neighbours are counted within 1.32 times the cation's usual distance to its three nearest anions, and their means are over the cations. The mean bond length averages each kind of bond's median. The formation energy is from the elements' crystals and molecules, whose runs had their own cutoff and k-meshes, with no correction. The electrons' responses are plain r²SCAN's. ε∞ is from our DFT code, by perturbation theory on a 3×3×3 mesh, with the cells as VASP had relaxed them. The ions' part of κ is VASP's, with Born charges from a finite field at one k-point. The spectrum is VASP's, of independent electrons on a 3×3×3 mesh, with the empty bands raised by HSE06's shift. Tauc's line is fitted where α is 30,000 to 200,000 per cm, and no gap is given where it ends well below the cells' lowest transitions. The index is at 633 nm, from our DFT code's ε∞, with that spectrum's dispersion.", "check_against_measurements": {"summary": "Against measurements on dense films and bulk glasses of oxides and oxynitrides, this method's mean error, and its root-mean-square error in a change, were: density 1% low and 5% (45 cases); Young's modulus 18% low and 21% (29 cases); index 1% high and 3% (34 cases); dielectric constant κ 3% low and 37% (76 cases); Tauc gap 13% low and 23% (31 cases, and 1 with no value). Over amorphous materials of all sorts, they were 1% high and 2% for 50 bond lengths, and 1% high and 13% for 53 coordination numbers. No formation energy or thermal conductivity was compared. Those cases had ε∞ from VASP's finite field at one k-point, so the index and κ with our DFT code's ε∞ haven't been compared with measurements.", "properties": {"density": {"bar": "met", "least_change_taken_as_resolved": "12%"}, "Young's modulus": {"bar": "missed, with an error in a change of 21% (23% among films), against a bar of 11% and 64% for predicting no change", "least_change_taken_as_resolved": "26%"}, "refractive index": {"bar": "missed, with an error in a change of 4.1% among films, against a bar of 3.5% and 19% for predicting no change", "least_change_taken_as_resolved": "7%"}, "dielectric constant κ": {"bar": "missed, with an error in a change of 37% (45% among films), against a bar of 15% and 90% for predicting no change", "least_change_taken_as_resolved": "57%"}, "mean bond length": {"bar": "missed, with an error in a change of 2.7% among films, against a bar of 2% and 22% for predicting no change", "least_change_taken_as_resolved": "4%"}, "mean coordination number": {"bar": "missed, with an error in a change of 13% (15% among films), against a bar of 10% and 69% for predicting no change", "least_change_taken_as_resolved": "17%"}}}, "atoms_in_the_cell": {"In": 28, "O": 60, "Si": 9}, "density_g_per_cm3": 5.874, "youngs_modulus_gpa": 116.948, "mean_coordination": 5.324, "mean_bond_length_angstrom": 2.064, "formation_energy_ev_per_atom": -2.114, "static_dielectric_constant": 12.583, "refractive_index": 1.983, "bulk_modulus_gpa": 110.789, "shear_modulus_gpa": 44.162, "electronic_dielectric_constant": 3.787, "hse06_gap_between_levels_at_gamma_ev": 2.805, "failures": [], "structure_from_the_learned_potential": {"cubic_cell_side_angstrom": 10.793, "positions_angstrom": {"In": [[9.378, 4.456, 0.712], [7.861, 8.388, 6.872], [7.346, 7.113, 1.755], [9.994, 1.391, 0.886], [5.9, 10.655, 7.677], [9.264, 9.317, 2.741], [5.529, 4.556, 1.203], [1.756, 3.938, 1.489], [2.352, 8.675, 9.198], [2.497, 4.008, 4.636], [6.037, 9.959, 4.354], [5.574, 7.513, 9.2], [4.716, 3.653, 7.144], [7.462, 4.332, 5.849], [6.851, 1.35, 1.829], [2.813, 0.987, 6.936], [0.163, 3.558, 6.966], [4.571, 8.609, 1.875], [7.507, 9.771, 10.512], [0.218, 9.163, 6.013], [5.386, 6.588, 4.526], [8.637, 1.031, 5.144], [3.91, 8.715, 6.129], [3.783, 1.296, 2.209], [1.481, 1.424, 9.732], [7.47, 2.746, 9.334], [0.684, 6.687, 2.766], [0.976, 0.948, 3.963]], "O": [[2.856, 9.052, 0.74], [4.357, 8.94, 8.222], [8.533, 4.529, 9.576], [0.468, 3.017, 0.165], [6.73, 3.147, 7.393], [3.394, 4.664, 0.439], [10.174, 0.996, 9.465], [4.639, 1.403, 8.436], [7.572, 5.134, 1.458], [0.513, 2.997, 4.92], [1.611, 10.694, 5.634], [7.343, 10.393, 6.116], [10.741, 6.199, 0.655], [8.623, 3.129, 4.59], [9.65, 9.834, 7.548], [0.512, 8.778, 2.156], [5.445, 5.621, 10.044], [5.207, 10.628, 2.368], [5.417, 4.7, 5.441], [5.324, 6.437, 2.381], [3.316, 6.881, 9.624], [7.591, 6.061, 4.659], [2.328, 2.534, 2.999], [7.408, 6.449, 7.921], [6.006, 8.104, 5.911], [7.186, 0.829, 3.768], [8.521, 10.697, 1.276], [3.47, 2.657, 5.812], [10.134, 1.912, 3.018], [9.426, 7.613, 5.765], [9.437, 7.156, 3.117], [8.859, 8.057, 0.348], [5.333, 2.757, 2.216], [6.967, 9.041, 8.668], [1.112, 7.454, 4.745], [1.507, 5.163, 6.257], [10.019, 10.32, 4.424], [0.922, 0.21, 0.704], [2.243, 5.336, 3.028], [0.526, 8.524, 10.127], [10.524, 4.304, 2.462], [5.608, 3.041, 10.228], [7.816, 0.72, 8.708], [6.065, 8.309, 0.388], [2.315, 10.582, 2.793], [10.056, 5.167, 4.635], [3.513, 4.455, 8.528], [7.294, 8.714, 3.07], [4.535, 10.699, 6.009], [3.409, 1.584, 0.067], [1.549, 2.46, 7.922], [1.656, 7.926, 7.132], [2.144, 10.63, 8.567], [5.921, 0.533, 10.646], [4.414, 8.52, 3.947], [9.273, 4.774, 7.151], [9.824, 6.702, 9.012], [9.604, 1.656, 6.932], [3.488, 6.697, 5.77], [8.25, 2.532, 0.589]], "Si": [[8.733, 5.663, 8.422], [9.387, 0.544, 8.135], [10.07, 3.551, 3.88], [3.812, 5.357, 9.802], [1.876, 6.719, 6.001], [9.142, 6.498, 4.593], [4.835, 1.619, 10.065], [10.236, 7.423, 10.44], [1.626, 9.791, 1.518]]}}, "structure_relaxed_by_dft": {"cubic_cell_side_angstrom": 10.777, "positions_angstrom": {"In": [[9.374, 4.444, 0.704], [7.84, 8.373, 6.847], [7.333, 7.1, 1.75], [9.969, 1.387, 0.894], [5.887, 10.637, 7.675], [9.232, 9.318, 2.761], [5.53, 4.548, 1.201], [1.752, 3.942, 1.48], [2.363, 8.667, 9.207], [2.517, 4.012, 4.621], [6.008, 9.966, 4.343], [5.596, 7.491, 9.17], [4.703, 3.625, 7.131], [7.439, 4.312, 5.824], [6.837, 1.348, 1.821], [2.808, 0.985, 6.938], [0.165, 3.558, 6.95], [4.57, 8.592, 1.872], [7.5, 9.755, 10.493], [0.224, 9.143, 6.006], [5.375, 6.576, 4.515], [8.623, 1.028, 5.146], [3.896, 8.699, 6.133], [3.77, 1.296, 2.208], [1.475, 1.431, 9.729], [7.461, 2.741, 9.313], [0.682, 6.689, 2.749], [0.983, 0.949, 3.969]], "O": [[2.847, 9.038, 0.749], [4.361, 8.922, 8.223], [8.531, 4.521, 9.555], [0.449, 3.032, 0.154], [6.722, 3.126, 7.374], [3.4, 4.633, 0.437], [10.158, 0.973, 9.466], [4.632, 1.429, 8.412], [7.571, 5.119, 1.458], [0.515, 2.989, 4.909], [1.62, 10.663, 5.636], [7.323, 10.376, 6.099], [10.73, 6.198, 0.643], [8.6, 3.115, 4.571], [9.635, 9.814, 7.527], [0.497, 8.777, 2.163], [5.438, 5.619, 10.027], [5.2, 10.613, 2.35], [5.392, 4.673, 5.418], [5.312, 6.422, 2.373], [3.286, 6.871, 9.644], [7.569, 6.059, 4.664], [2.321, 2.541, 2.987], [7.386, 6.438, 7.917], [5.979, 8.066, 5.931], [7.215, 0.801, 3.737], [8.509, 10.669, 1.273], [3.463, 2.634, 5.788], [10.126, 1.913, 3.006], [9.414, 7.605, 5.752], [9.413, 7.146, 3.106], [8.831, 8.034, 0.329], [5.321, 2.751, 2.22], [6.979, 9.026, 8.651], [1.106, 7.441, 4.734], [1.5, 5.148, 6.247], [10.013, 10.313, 4.429], [0.933, 0.239, 0.735], [2.244, 5.342, 3.014], [0.519, 8.537, 10.111], [10.512, 4.31, 2.46], [5.606, 3.047, 10.218], [7.8, 0.715, 8.689], [6.053, 8.3, 0.38], [2.324, 10.561, 2.811], [10.033, 5.15, 4.631], [3.511, 4.466, 8.499], [7.267, 8.692, 3.085], [4.528, 10.687, 6.007], [3.401, 1.591, 0.069], [1.541, 2.452, 7.916], [1.677, 7.918, 7.119], [2.168, 10.621, 8.584], [5.909, 0.53, 10.607], [4.4, 8.516, 3.949], [9.248, 4.768, 7.127], [9.814, 6.699, 8.98], [9.598, 1.661, 6.931], [3.489, 6.668, 5.748], [8.227, 2.526, 0.582]], "Si": [[8.721, 5.655, 8.4], [9.373, 0.538, 8.126], [10.055, 3.54, 3.869], [3.801, 5.352, 9.791], [1.879, 6.701, 5.989], [9.125, 6.484, 4.583], [4.824, 1.629, 10.046], [10.219, 7.422, 10.413], [1.623, 9.783, 1.533]]}}, "run_times": ["r²SCAN response to a field in our DFT code, 4 runs (97 to 100 atoms): 25 to 29 s each on one H100."]}